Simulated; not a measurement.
{"formula": "Mg3Te2Se", "space_group": "Cc", "property": "electronic permittivity and Born charges", "method": {"name": "HSE06 perturbation theory, with the ions held, on the structure from r²SCAN+rVV10", "program": "dft", "known_error": "In our tests of HSE06 on 19 crystals without moments, the electronic permittivity was typically 2% from the measured one, and at worst 35% too low."}, "notes": ["Those differ slightly, which adds to the error of any difference between the runs, and can by itself fail a check.", "The indices and the reflectance, at normal incidence, hold well below the gap and above the vibrations, and the polarisability is by Clausius and Mossotti's relation. A single permittivity is a mean over directions, and the single index and the reflectance follow from the mean electronic permittivity. The principal indices are listed lowest first, and the birefringence is their spread.", "Tensors have x along a and y in the plane of a and b, and a Born tensor is that of the atom at its site's listed position, with a row for each direction of the field. An element's sites are numbered in the structure's order.", "The structure's stability wasn't tested in HSE06.", "The values leave out spin–orbit coupling.", "The remaining notes are on the crystal's structure and ground state.", "The gap in r²SCAN+rVV10 is typically 20 to 30% too narrow, by our tests.", "With spin–orbit coupling a gap in r²SCAN+rVV10 is usually too narrow, so it needn't be nearer the real one than the gap without."], "caution": "Some of these results are doubtful; see the notes after them.", "values": {"electronic_permittivity": 4.78, "refractive_index": 2.19, "principal_refractive_indices": [2.182, 2.188, 2.188], "birefringence": 0.006, "reflectance_below_the_gap": 0.139, "electronic_polarisability_Å3_per_formula_unit": 24.5, "electronic_permittivity_tensor": [[4.78, 0, -0.01], [0, 4.79, 0], [-0.01, 0, 4.77]], "born_charges_e": [{"site": "Mg1", "mean": 1.96, "tensor": [[1.98, -0.01, 0.02], [-0.01, 1.96, 0.01], [0.01, 0.04, 1.95]]}, {"site": "Mg2", "mean": 1.91, "tensor": [[1.92, 0.01, 0], [-0.02, 1.9, 0], [0, 0.02, 1.91]]}, {"site": "Mg3", "mean": 1.91, "tensor": [[1.88, 0.01, 0], [-0.01, 1.94, 0], [0.01, 0, 1.91]]}, {"site": "Te1", "mean": -1.85, "tensor": [[-1.81, -0.04, -0.04], [0.03, -1.88, 0.01], [-0.04, -0.01, -1.85]]}, {"site": "Te2", "mean": -1.85, "tensor": [[-1.87, -0.05, 0.02], [0.02, -1.83, 0.03], [0.02, -0.04, -1.85]]}, {"site": "Se", "mean": -2.08, "tensor": [[-2.1, -0.01, 0.01], [-0.01, -2.07, 0.03], [0.01, -0.03, -2.06]]}]}, "structure": {"cell": {"a": 7.672, "b": 13.301, "c": 7.658, "beta": 109.33}, "sites": [["Mg", "4a", 0, 0.0735, 0], ["Mg", "4a", 0.0055, 0.239, 0.5225], ["Mg", "4a", 0.0302, 0.416, 0.023], ["Te", "4a", 0.3851, 0.0843, 0.1393], ["Te", "4a", 0.3874, 0.254, 0.6392], ["Se", "4a", 0.3868, 0.4202, 0.1406]], "relaxed_in": "r²SCAN+rVV10", "starting_structure": "a calculated one from the Alexandria database"}, "ground_state": {"method": "r²SCAN+rVV10", "program": "dft", "energy_above_hull_meV_per_atom": 18, "magnetic_order": "none"}, "notes_on_the_results": {"notes": ["The field's k-mesh was a little too coarse. So HSE06's response is corrected by two thirds of the change that r²SCAN shows from that mesh to a converged one, since HSE06's electronic permittivity changed by about that share in our tests. Uncorrected, the mean electronic permittivity is 4.70."]}, "run_times": {"this_property": ["HSE06 single point (12 atoms, 18 k-points): 18 s on 16 vCPUs (AMD EPYC).", "HSE06 DFPT permittivity and Born charges with their ground state (12 atoms, 18 k-points): 8.5 min on 32 vCPUs (AMD EPYC).", "r²SCAN DFPT permittivity and Born charges with their ground state (12 atoms, 18 k-points): 62 s on 16 vCPUs (AMD EPYC).", "r²SCAN DFPT permittivity and Born charges with their ground state (12 atoms, 36 k-points, 36-point k-mesh for the density and further k-points of its own for the field's response): 5.5 min on 4 vCPUs (Intel Xeon Platinum 8488C).", "Together these used 5.2 vCPU-hours."]}}